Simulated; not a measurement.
{"formula": "RuIn3", "space_group": "P4_2/mnm", "property": "band gap under pressure", "method": {"name": "r²SCAN, from cells of slightly less and more volume with the shape and atoms relaxed, at 0 K", "program": "dft", "known_error": "In our tests of r²SCAN on nine mostly stiff crystals without moments, the gap's dE/d ln V was on average 1.0 eV from the measured one and its dE/dP 7 meV per GPa, though a soft crystal's error per GPa can be many times that."}, "notes": ["The remaining notes are on the crystal's structure and ground state.", "In an intermetallic compound, boride, carbide or silicide of a transition metal, the gap in r²SCAN can be too wide as well as too narrow."], "caution": "Some of these results are doubtful; see the notes after them.", "values": {"gap_slope_with_pressure_meV_per_GPa": -17.4, "gap_slope_with_log_volume_eV": 1.63, "least_direct_gap_slope_with_log_volume_eV": 0.07, "hydrostatic_bulk_modulus_GPa": 93.5}, "structure": {"cell": {"a": 7.022, "c": 7.297}, "sites": [["Ru", "4f", 0.156, 0.156, 0], ["In", "4c", 0, 0.5, 0], ["In", "8j", 0.3448, 0.3448, 0.2636]], "relaxed_in": "r²SCAN", "starting_structure": "a calculated one from the Materials Project"}, "ground_state": {"method": "r²SCAN", "program": "dft", "energy_above_hull_meV_per_atom": 0, "band_gap_eV": 0.39, "magnetic_order": "none"}, "notes_on_the_results": {"notes": ["With 1% less and more volume (steps of 0.01 in ln V), and the shape and atoms relaxed, the pressure changes by +0.96 and −0.91 GPa, which is a bulk modulus of 93.5 GPa. Each 1% of volume changes a by 0.27% and c by 0.45%.", "The r²SCAN gap changes by −17 meV when squeezed and by +16 meV when stretched, so dE/d ln V is 1.63 eV and dE/dP is −17.4 meV per GPa.", "The least direct gap changes by −1 meV when squeezed and by +1 meV when stretched, so its dE/d ln V is 0.07 eV and its dE/dP is −0.7 meV per GPa.", "A slope of under 1 eV in the volume is within the method's error, so even its sign is unsure."]}, "run_times": {"this_property": ["r²SCAN relaxation in a fixed cell, 5 runs (16 atoms, 108 k-points): from 10 s (1 step) to 42 s (3 steps) on 16 vCPUs, summing to 2.2 min.", "r²SCAN single point with band energies, 3 runs (16 atoms, 108 k-points, bands at 26 k-points): 6 to 8 s each on 16 vCPUs (AMD EPYC), summing to 21 s.", "Together these used 40 vCPU-minutes."]}}